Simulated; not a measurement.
{"formula": "Ca2Ni3", "space_group": "Cmce", "property": "relaxed structure and formation energy", "method": {"name": "r²SCAN", "program": "dft", "known_error": "On alloys and other crystals with few anions or none in our tests, it missed measured formation enthalpies by 0.05 eV per atom and volumes by 1.5% on average. Its competing phases and elements may have used any of our builds. Put on one zero, their energies agreed within 0.13 meV per atom in nine of ten, but about one magnetic run in fifty ended in another state."}, "notes": ["A learned potential took the relaxation's first steps, and DFT finished it. No distortion of lower symmetry was looked for, except any that an order of spins or orbitals brings, so the crystal may be unstable against one.", "The hull is built from a list of measured and predicted phases of these elements, in the same method. Most of those were relaxed by a learned potential and then loosely by DFT, which in a few left the potential's cell as it was.", "In our tests the cohesive energies of 22 transition metals missed by 0.4 eV per atom on average, and a compound carries its elements' errors in proportion.", "The states at the Fermi level are averaged over about 0.1 eV.", "A label such as Ni1 counts that element's sites, in the structure's order.", "The formation energy is relative to fcc Ca and ferromagnetic fcc Ni.", "Our list of phases has no other structure of this formula, so none was compared."], "values": {"formation_energy_eV_per_atom": -0.11, "energy_above_hull_meV_per_atom": 9, "cohesive_energy_eV_per_atom": 3.73, "band_gap_eV": 0.0, "states_at_fermi_level_per_eV_per_atom": 0.49, "unenhanced_sommerfeld_coefficient_mJ_per_K2_per_mol_of_atoms": 1.15, "density_g_per_cm3": 4.8, "volume_Å3_per_atom": 17.73, "magnetic_order": "none", "dimensions_of_bonding": 3, "is_polar": false, "nearest_neighbours_Å": {"Ni–Ni": 2.38, "Ca–Ni": 2.9}, "neighbours": {"Ca": "10 Ni (8 at 2.90 to 3.00 and 2 at 3.38 to 3.39 Å) and 5 Ca (2 at 3.35 and 3 at 3.37 Å)", "Ni1": "4 Ni at 2.38 Å and 8 Ca (4 at 2.98, 2 at 3.38 and 2 at 3.39 Å) [icosahedron]", "Ni2": "4 Ni (2 at 2.38 and 2 at 2.46 Å) and 6 Ca (2 at 2.90, 2 at 2.93 and 2 at 3.00 Å)"}, "lowest_mixture_of_other_formulas": [{"formula": "CaNi2", "space_group": "Fd-3m", "share_of_atoms": 0.6, "formation_energy_eV_per_atom": -0.121, "structure_is_from": "the Materials Project"}, {"formula": "CaNi", "space_group": "R-3m", "share_of_atoms": 0.4, "formation_energy_eV_per_atom": -0.114, "structure_is_from": "Alexandria"}], "energy_above_that_mixture_meV_per_atom": 9}, "structure": {"cell": {"a": 4.913, "b": 9.686, "c": 7.449}, "sites": [["Ca", "8f", 0, 0.158, 0.4048], ["Ni", "4a", 0, 0, 0], ["Ni", "8e", 0.25, 0.4144, 0.25]], "relaxed_in": "r²SCAN", "before_relaxation": {"source": "a calculated one, made by putting other elements into a structure from the Materials Project or the Crystallography Open Database and relaxing it with the learned potential PET-OMat", "space_group": "Cmce", "cell": {"a": 5.002, "b": 9.649, "c": 7.494}, "sites": [["Ca", "8f", 0, 0.1583, 0.4036], ["Ni", "4a", 0, 0, 0], ["Ni", "8e", 0.25, 0.4125, 0.25]]}}, "notes_on_the_results": {"notes": ["The relaxed crystal is itself among the listed phases, one from Alexandria.", "No lower state came from starting with parallel or opposed spins."]}, "run_times": {"relaxation_and_ground_state": ["The learned potential PET-OMat, first guess at the structure, which DFT may not use (10 atoms): 8 s on 4 vCPUs (Intel Xeon).", "r²SCAN single point, 7 runs (10 atoms): from 10 s (192 k-points, light settings) to 23 s (192 k-points, spin-polarised, light settings) on 4 vCPUs (AMD EPYC), summing to 2.2 min.", "r²SCAN single point, 4 runs (spin-polarised, light settings): from 14 s to 18 s (both of those: 10 atoms, 192 k-points) on 16 vCPUs (AMD EPYC), summing to 62 s.", "r²SCAN relaxation (10 atoms, 240 k-points, 5 steps): 11 s on 16 vCPUs (AMD EPYC).", "r²SCAN single point with band energies (10 atoms, 240 k-points, bands at 262 k-points): 15 s on 16 vCPUs (AMD EPYC).", "Together these used 33 vCPU-minutes."]}}